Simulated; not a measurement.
{"material": "amorphous SiO₂/largely crystalline HfO₂ with an oxide layer of W, at 10.9×10¹⁴ cations/cm²", "family": "thinner and thicker dipole layers between amorphous silica and largely crystalline hafnia", "design": {"dopant": "W", "codopant": null, "share": 50, "cations": 12}, "added_cations_1e14_per_cm2": {"W": 10.88}, "method": "Learned potentials made this structure. NEP89 quenched the two films, and PET-MAD relaxed them, and then, with every mass set to 25 u, melted the middle of the stack at 5000 K, held it at 3200 K for 4.5 ps, cooled it to 1400 K in 9 ps and then to 100 K, and relaxed it. r²SCAN at 500 eV (PAW, Γ point, dipole correction) then relaxed it for up to 12 steps, towards 0.12 eV/Å. Atoms tagged 0 stayed where the potentials put them, and those tagged 2 moved as one body. The undoped stacks' and crystalline oxides' values were calculated beforehand in the DFT code, with the same PAW files. A threshold shift is the vacuum step of a blank, which is the same stack with a layer of HfO₂, less this stack's. Each film's order is measured by the strongest Bragg peak of its outermost 12 cations, which is 1 in a perfect crystal. With only that many atoms, even a glass has a sizeable peak by chance. They are mostly atoms that are held during the melt, so either film can be less ordered nearer the layer. A cell counts only if a chain of bonds to oxygen joins the silica to the hafnia. By our own rule, a bond is within 1.25 times the sum of two covalent radii, or 3.1 Å for Ag, Cd, Hg, Tl, Pb, Bi and Po. This test wasn't applied to the blank's cells, or to those of the check against measurements. The blank's layer has as many cations as this one. What HSE06 adds to the blank is taken from a blank with eight.", "check_against_measurements": "At this dose the method failed its check. With La, Al and Y, mean shifts from the blank were 0.37 V off, where predicting no shift gives 0.29, though the three came out in the measured order. From the stack with no layer, which wasn't the check's zero, they were 0.20 V off. The measured values were interpolated or scaled from other doses, and the other elements and quantities are unchecked at this one. No measured shift was compared for W.", "limits": "There is no silicon channel, gate metal or fixed charge, and the layer was put at the interface by hand. The potentials have no explicit long-range electrostatics. PET-MAD's energies favour large dipoles more than r²SCAN's do, so it probably exaggerates differences between layers. The slab's free faces can set its gap. The melt's height is fixed by an assumed volume for each oxide, which the added thickness mostly repeats.", "zero_of_the_shifts": "The blank only adds HfO₂ to HfO₂, which should shift nothing, yet its vacuum step lies 0.41 ± 0.05 V from that of the stack with no layer, for an unknown cause. So the zero of these shifts is unsure by about that much, and those from the blank were mostly more negative than the measured ones. This layer's mean shift is negative from the blank and positive from the stack with no layer, so the calculation doesn't show which way it moves a threshold.", "threshold_shift_of_all_cells_V": {"mean": -0.392, "standard_error": 0.086, "cells": 108, "mean_from_the_stack_with_no_layer": 0.01}, "r2SCAN": {"vacuum_step_hafnia_less_silica_eV": -1.921, "slab_gap_eV": 2.891, "highest_filled_state_shares": {"O": 0.97, "Si": 0.0, "Hf": 0.0, "W": 0.03}, "lowest_empty_state_shares": {"O": 0.41, "Si": 0.0, "Hf": 0.07, "W": 0.52}, "threshold_shift_V": 0.165, "largest_force_left_eV_per_angstrom": 0.277, "dopants": {"W": {"effective_coordination_number": 4.31, "oxygen_bond_angstrom": 1.82, "share_of_its_oxygens_on_Si": 0.08, "share_of_its_oxygens_on_Hf": 0.53}}, "strongest_Bragg_peak_of_the_outermost": {"Hf": 1.0, "Si": 0.54}, "fewest_bonds_to_cut_to_part_the_films": 4, "Si_O_Si_bridges": 46, "oxygens_on_one_Si": 4, "O_O_bonds": 0}, "structure_from_the_learned_potentials": {"cell_angstrom": [10.5, 10.5, 33.0], "elements": "O Si O Si O O O O O O Si O Si O O O O Si O Si O O O Si O O Si O O O O Si Si Si O O Si O Si O O O O O O O Si Si Si O Si O Si Si O Si O O O O Si O Si Si O O O O O O Si O O Hf O O Hf Hf Hf Hf O Hf O O Hf O Hf Hf Hf Hf O Hf O O O Hf O O Hf Hf O O O O O O O O O O O Hf Hf O O O O O Hf O Hf Hf O Hf Hf O O O Hf O O O O O O O Hf O O O O O O O W O O W O W O O O O O W W O O O O O O W O O W O O O O O W O O O O W O O O O O O W O O O W W O O", "tags": "011100111010010010100100011001100000111000110001110100000111101111111011211212222112122221111221122112222122121211212221211211122221121111121211111111111111111111111111111111111111111111111111", "positions_angstrom": [[3.092, 1.121, 7.666], [1.005, 9.396, 10.522], [5.293, 5.891, 9.899], [6.222, 8.792, 11.11], [2.183, 6.984, 5.875], [3.866, 6.94, 7.916], [1.945, 2.115, 9.77], [10.435, 8.318, 9.964], [3.232, 0.923, 11.737], [9.058, 6.115, 8.584], [3.464, 9.842, 12.03], [5.565, 9.463, 7.508], [1.804, 0.98, 8.632], [10.387, 5.986, 10.745], [3.583, 2.873, 5.852], [0.832, 9.074, 6.514], [9.829, 2.431, 10.213], [8.568, 6.41, 7.074], [1.908, 10.013, 9.332], [7.041, 9.083, 8.07], [3.903, 4.361, 8.149], [2.321, 10.487, 15.723], [1.005, 6.893, 8.187], [4.42, 4.039, 6.635], [9.868, 6.897, 6.185], [6.342, 7.326, 11.791], [7.394, 0.859, 11.634], [9.535, 0.22, 5.506], [8.294, 2.97, 8.135], [0.961, 2.215, 12.216], [4.667, 9.257, 11.108], [8.001, 0.454, 6.038], [0.483, 0.132, 6.24], [3.167, 1.306, 6.061], [6.786, 10.088, 5.3], [8.024, 4.979, 6.451], [2.763, 5.189, 11.603], [5.835, 4.672, 12.205], [6.788, 3.411, 12.053], [7.524, 7.674, 7.316], [7.779, 2.079, 5.86], [0.487, 0.898, 7.687], [6.909, 8.804, 9.644], [7.589, 3.333, 13.435], [7.997, 10.326, 7.568], [5.934, 3.531, 6.842], [3.774, 6.914, 6.271], [8.312, 2.565, 9.679], [2.354, 2.221, 11.348], [2.108, 8.986, 11.674], [7.532, 3.424, 6.784], [3.909, 6.209, 12.118], [3.947, 5.738, 9.022], [5.308, 9.598, 5.911], [4.627, 8.132, 5.56], [0.841, 7.464, 6.663], [4.285, 0.281, 5.494], [7.613, 1.116, 10.025], [7.052, 9.844, 12.013], [0.066, 0.034, 11.123], [10.165, 1.529, 11.528], [4.343, 5.45, 5.807], [10.352, 6.798, 9.358], [5.398, 6.049, 11.522], [7.57, 3.65, 10.642], [1.494, 5.359, 12.559], [3.149, 3.598, 11.624], [2.658, 5.631, 10.026], [4.746, 8.954, 16.156], [1.712, 0.873, 5.429], [0.008, 5.952, 12.362], [6.184, 1.889, 12.016], [3.756, 3.143, 25.693], [6.61, 8.462, 22.28], [2.996, 10.326, 22.122], [8.956, 8.389, 27.647], [4.762, 4.812, 18.844], [10.253, 3.138, 27.276], [2.342, 8.39, 26.175], [5.005, 3.138, 27.277], [6.476, 10.138, 25.885], [6.562, 4.724, 22.235], [7.512, 9.431, 18.86], [9.005, 6.637, 25.69], [9.35, 10.024, 23.599], [8.956, 1.391, 27.647], [10.253, 6.638, 27.275], [10.254, 10.137, 27.276], [7.59, 1.388, 26.172], [5.851, 0.184, 19.129], [3.166, 3.534, 18.658], [6.636, 1.238, 22.205], [8.512, 4.222, 19.786], [9.005, 10.137, 25.69], [3.707, 8.391, 27.651], [3.742, 3.435, 23.612], [7.258, 1.532, 20.167], [3.706, 4.895, 27.651], [2.34, 4.891, 26.176], [3.643, 6.74, 23.321], [1.879, 1.404, 20.205], [0.897, 4.888, 27.698], [3.706, 1.392, 27.65], [8.956, 4.89, 27.648], [1.228, 6.64, 25.887], [5.834, 10.063, 21.155], [9.006, 3.139, 25.689], [6.15, 8.388, 27.695], [9.783, 8.001, 19.952], [6.478, 3.138, 25.887], [4.995, 7.397, 21.334], [5.004, 10.138, 27.277], [1.369, 1.234, 22.213], [5.726, 4.799, 20.478], [6.149, 1.388, 27.698], [6.889, 5.62, 14.707], [1.227, 3.139, 25.888], [1.228, 10.14, 25.887], [7.591, 4.888, 26.172], [10.487, 1.313, 23.826], [2.34, 1.39, 26.176], [9.174, 6.506, 23.483], [2.624, 7.767, 21.81], [7.59, 8.389, 26.172], [0.704, 8.339, 21.323], [2.558, 5.078, 24.107], [7.812, 8.329, 24.042], [3.756, 10.14, 25.692], [5.004, 6.638, 27.276], [6.476, 6.638, 25.885], [3.756, 6.641, 25.691], [10.368, 4.598, 23.304], [0.849, 4.335, 20.201], [0.898, 8.389, 27.699], [2.792, 1.306, 24.04], [1.349, 6.849, 15.87], [9.214, 2.943, 23.577], [7.622, 6.604, 22.118], [0.224, 6.406, 21.859], [0.898, 1.388, 27.7], [5.027, 5.213, 23.442], [6.149, 4.887, 27.698], [7.895, 4.818, 24.028], [4.988, 8.46, 23.566], [8.671, 8.119, 18.523], [4.09, 6.338, 14.74], [10.293, 8.24, 23.391], [2.992, 1.755, 18.826], [5.327, 0.432, 23.601], [8.747, 4.3, 14.538], [0.188, 9.272, 15.293], [7.659, 6.768, 18.762], [1.631, 1.37, 17.608], [3.912, 9.772, 13.611], [9.358, 5.839, 15.339], [6.225, 2.345, 16.496], [4.069, 10.314, 15.406], [5.352, 1.164, 15.22], [6.855, 0.953, 17.401], [4.663, 8.98, 19.092], [7.787, 3.07, 22.106], [2.89, 5.422, 21.673], [2.094, 3.136, 22.436], [3.626, 7.909, 20.074], [5.379, 5.888, 17.266], [10.109, 3.343, 14.818], [8.871, 2.579, 20.126], [10.118, 2.394, 21.579], [9.311, 5.01, 12.858], [5.776, 3.251, 17.977], [7.98, 10.044, 22.181], [0.166, 10.167, 21.868], [1.223, 4.783, 21.792], [7.65, 3.24, 15.956], [9.751, 1.163, 16.024], [7.835, 1.354, 24.003], [2.631, 8.515, 24.136], [10.39, 7.454, 15.27], [4.459, 1.465, 19.926], [3.469, 6.41, 19.151], [4.923, 3.65, 15.54], [2.027, 8.744, 19.734], [10.41, 7.268, 13.355], [9.67, 1.978, 18.749], [0.476, 0.176, 16.638], [8.79, 1.309, 12.364], [10.286, 9.748, 17.949], [5.312, 2.841, 22.558], [5.316, 5.434, 15.503], [3.793, 10.032, 23.69], [4.192, 0.798, 17.579], [9.227, 7.797, 16.779]]}, "structure_after_r2SCAN": {"cell_angstrom": [10.5, 10.5, 33.0], "elements": "O Si O Si O O O O O O Si O Si O O O O Si O Si O O O Si O O Si O O O O Si Si Si O O Si O Si O O O O O O O Si Si Si O Si O Si Si O Si O O O O Si O Si Si O O O O O O Si O O Hf O O Hf Hf Hf Hf O Hf O O Hf O Hf Hf Hf Hf O Hf O O O Hf O O Hf Hf O O O O O O O O O O O Hf Hf O O O O O Hf O Hf Hf O Hf Hf O O O Hf O O O O O O O Hf O O O O O O O W O O W O W O O O O O W W O O O O O O W O O W O O O O O W O O O O W O O O O O O W O O O W W O O", "tags": "011100111010010010100100011001100000111000110001110100000111101111111011211212222112122221111221122112222122121211212221211211122221121111121211111111111111111111111111111111111111111111111111", "positions_angstrom": [[3.092, 1.121, 7.666], [1.011, 9.394, 10.538], [5.288, 5.879, 9.916], [6.223, 8.841, 11.108], [2.183, 6.984, 5.875], [3.866, 6.94, 7.916], [1.956, 2.133, 9.745], [10.457, 8.293, 9.994], [3.256, 0.932, 11.706], [9.058, 6.115, 8.584], [3.473, 9.863, 12.038], [5.565, 9.463, 7.508], [1.804, 0.98, 8.632], [10.402, 5.947, 10.737], [3.583, 2.873, 5.852], [0.832, 9.074, 6.514], [9.842, 2.413, 10.18], [8.568, 6.41, 7.074], [1.902, 10.02, 9.344], [7.041, 9.083, 8.07], [3.903, 4.361, 8.149], [2.306, 10.195, 15.757], [1.005, 6.893, 8.187], [4.42, 4.039, 6.635], [9.868, 6.897, 6.185], [6.349, 7.378, 11.781], [7.386, 0.919, 11.64], [9.535, 0.22, 5.506], [8.294, 2.97, 8.135], [0.992, 2.22, 12.169], [4.663, 9.275, 11.103], [8.001, 0.454, 6.038], [0.483, 0.132, 6.24], [3.167, 1.306, 6.061], [6.786, 10.088, 5.3], [8.024, 4.979, 6.451], [2.809, 5.165, 11.579], [5.957, 4.779, 12.271], [6.862, 3.481, 12.112], [7.524, 7.674, 7.316], [7.779, 2.079, 5.86], [0.487, 0.898, 7.687], [6.917, 8.832, 9.648], [7.621, 3.381, 13.522], [7.997, 10.326, 7.568], [5.934, 3.531, 6.842], [3.774, 6.914, 6.271], [8.317, 2.591, 9.687], [2.385, 2.226, 11.313], [2.113, 9.006, 11.699], [7.532, 3.424, 6.784], [3.922, 6.197, 12.12], [3.947, 5.738, 9.022], [5.308, 9.598, 5.911], [4.627, 8.132, 5.56], [0.841, 7.464, 6.663], [4.285, 0.281, 5.494], [7.576, 1.166, 10.029], [7.032, 9.906, 12.015], [0.051, 0.023, 11.13], [10.183, 1.533, 11.507], [4.343, 5.45, 5.807], [10.359, 6.786, 9.362], [5.419, 6.09, 11.535], [7.634, 3.688, 10.685], [1.545, 5.289, 12.542], [3.218, 3.585, 11.579], [2.658, 5.64, 10.02], [4.876, 8.914, 16.087], [1.712, 0.873, 5.429], [0.059, 5.858, 12.34], [6.216, 1.975, 12.061], [3.694, 3.038, 25.618], [6.525, 8.338, 22.209], [2.944, 10.208, 22.044], [8.894, 8.285, 27.573], [4.762, 4.71, 18.693], [10.191, 3.034, 27.201], [2.28, 8.286, 26.1], [4.943, 3.034, 27.202], [6.415, 10.034, 25.811], [6.474, 4.589, 22.138], [7.398, 9.159, 18.531], [8.944, 6.533, 25.615], [9.294, 9.926, 23.528], [8.894, 1.287, 27.573], [10.191, 6.533, 27.201], [10.192, 10.033, 27.202], [7.528, 1.284, 26.097], [5.842, -0.009, 18.961], [3.188, 3.379, 18.508], [6.571, 1.11, 22.064], [8.512, 3.966, 19.484], [8.943, 10.033, 25.616], [3.645, 8.287, 27.576], [3.682, 3.346, 23.541], [7.244, 1.328, 20.048], [3.645, 4.791, 27.577], [2.279, 4.787, 26.101], [3.569, 6.632, 23.238], [1.922, 1.373, 20.192], [0.836, 4.784, 27.623], [3.645, 1.287, 27.575], [8.895, 4.786, 27.574], [1.166, 6.536, 25.812], [5.838, 9.884, 21.002], [8.945, 3.034, 25.614], [6.088, 8.283, 27.621], [9.609, 7.982, 19.98], [6.416, 3.034, 25.812], [4.906, 7.249, 21.27], [4.942, 10.033, 27.202], [1.318, 1.135, 22.157], [5.671, 4.646, 20.362], [6.087, 1.284, 27.624], [7.496, 5.704, 15.019], [1.166, 3.034, 25.814], [1.166, 10.036, 25.813], [7.529, 4.784, 26.097], [10.417, 1.22, 23.776], [2.278, 1.286, 26.101], [9.089, 6.391, 23.4], [2.552, 7.668, 21.744], [7.528, 8.285, 26.098], [0.627, 8.228, 21.258], [2.486, 4.981, 24.035], [7.738, 8.206, 23.969], [3.694, 10.035, 25.617], [4.942, 6.533, 27.201], [6.415, 6.534, 25.81], [3.695, 6.537, 25.617], [10.285, 4.502, 23.247], [0.822, 4.222, 20.126], [0.837, 8.284, 27.625], [2.743, 1.176, 23.97], [1.666, 7.009, 15.788], [9.129, 2.836, 23.482], [7.53, 6.478, 22.04], [0.141, 6.286, 21.762], [0.837, 1.284, 27.625], [4.938, 5.089, 23.344], [6.087, 4.783, 27.623], [7.807, 4.69, 23.939], [4.906, 8.316, 23.506], [8.671, 7.903, 18.426], [4.822, 6.568, 14.515], [10.21, 8.12, 23.321], [2.999, 1.614, 18.762], [5.304, 0.222, 23.434], [9.041, 4.068, 14.548], [0.056, 9.123, 15.253], [7.726, 6.519, 18.728], [1.619, 1.134, 17.616], [3.919, 9.82, 13.62], [10.05, 5.403, 15.33], [6.375, 2.316, 16.346], [4.079, 10.263, 15.451], [5.301, 1.195, 15.205], [6.854, 0.899, 17.309], [4.551, 8.834, 19.034], [7.728, 2.96, 21.945], [2.81, 5.327, 21.6], [2.018, 3.038, 22.413], [3.537, 7.739, 19.999], [5.459, 5.864, 17.216], [10.236, 2.884, 14.504], [8.852, 2.381, 20.025], [10.073, 2.304, 21.534], [9.416, 4.864, 12.853], [5.778, 3.185, 17.779], [7.916, 9.938, 22.137], [0.131, 10.06, 21.828], [1.15, 4.672, 21.727], [7.94, 3.114, 16.003], [9.766, 1.023, 16.068], [7.749, 1.278, 23.912], [2.557, 8.418, 24.054], [10.583, 7.265, 15.264], [4.503, 1.319, 19.81], [3.428, 6.244, 19.054], [5.343, 3.76, 15.27], [1.91, 8.523, 19.636], [10.456, 7.149, 13.363], [9.727, 1.629, 18.774], [0.448, -0.045, 16.616], [8.8, 1.354, 12.345], [10.207, 9.498, 17.884], [5.258, 2.715, 22.509], [5.784, 5.522, 15.452], [3.722, 9.915, 23.622], [4.157, 0.602, 17.497], [9.404, 7.381, 16.782]]}, "notes_on_the_results": {"note": "This is one small cell. Its step scatters from cell to cell by 0.6 to 1.2 V, depending on the layer, so only the mean of many is a prediction. A state's shares are as the DFT code divides it among the atoms, and another division would give other shares. In 25 of the 108 cells in the mean, cutting 3 bonds or fewer would part the two films. The other 83 have a mean shift of −0.36 ± 0.10 V."}, "run_times": ["melt and quench of 2 cells with the learned potential PET-MAD, 64 runs (192 atoms): 2,823 to 6,207 s each on 4 vCPUs (AMD EPYC, Intel Xeon).", "r²SCAN relaxation, 128 runs (192 atoms): 179 to 1,510 s each on 16 vCPUs (AMD EPYC, Intel Xeon).", "HSE06 single point, 4 runs (192 atoms): 663 to 1,367 s each on 16 vCPUs (AMD EPYC, Intel Xeon)."]}